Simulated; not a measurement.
{"formula": "GeSi", "space_group": "P-6m2", "property": "piezoelectric response", "method": {"name": "r²SCAN, from the Berry phases and stresses of strained cells, the Born charges and the vibrations at Γ, at 0 K", "program": "dft", "known_error": "In our tests of r²SCAN on three crystals like wurtzite, d₃₃ was 2 to 20% from the measured one, and a soft crystal's coefficients, or those whose electrons' and atoms' parts largely cancel, can be much further off."}, "notes": ["The coefficients are the independent ones of one domain, in Voigt's notation, with x along a and y in the plane of a and b. e is for a held strain, and d for a free crystal. Both change sign in the inverted crystal."], "caution": "Some of these results are doubtful; see the notes after them.", "values": {"largest_longitudinal_e_C_per_m2": 0.06, "largest_longitudinal_d_pC_per_N": 0.5, "largest_shear_d_pC_per_N": 0.9, "size_of_hydrostatic_d_pC_per_N": 0.0, "largest_longitudinal_g_mV_m_per_N": 4.2, "largest_thickness_coupling_k2_percent": 0.0, "largest_shear_thickness_coupling_k2_percent": 0.1, "largest_clamped_film_e31f_C_per_m2": 0.08, "largest_harvesting_figure_GPa": 0.06, "e_C_per_m2": {"e22": 0.06}, "d_pC_per_N": {"d22": 0.5}, "elastic_constants_GPa": {"C11": 180, "C12": 45.0, "C13": 26.9, "C33": 204, "C44": 49.7}}, "structure": {"cell": {"a": 3.907, "c": 6.454}, "sites": [["Ge", "2g", 0, 0, 0.191], ["Si", "2h", "1/3", "2/3", 0.3166]], "relaxed_in": "r²SCAN", "starting_structure": "a calculated one from the Alexandria database"}, "ground_state": {"method": "r²SCAN", "program": "dft", "energy_above_hull_meV_per_atom": 24, "magnetic_order": "none"}, "notes_on_the_results": {"notes": ["The longitudinal e is largest in size along the lattice's [1 −1 0], at +0.06 C/m². Of that, +0.08 comes from the electrons with the atoms held, and −0.02 from the atoms' shifts.", "A plate's most nearly longitudinal thickness vibration has a coupling k² of under 0.1%, however the plate is cut. A shear thickness vibration's k² is up to 0.1%, with the normal along a. Its motion is along (x, y, z) = (0.00, 1.00, 0.00), with an e of 0.06 C/m² in size and a stiffness at zero field of 67.3 GPa. The static permittivity along that normal is 12.4.", "In a film that its substrate holds in the plane, the transverse coefficient e₃₁,f, which is the charge on its faces for a stretch in the plane, is up to 0.08 C/m² in size, with the film's normal along the lattice's [1 −1 0]. With that normal, e₃₁,f is −0.08 C/m² for a stretch along (x, y, z) = (0.50, 0.87, 0.00), against −0.01 for one across that. Of the −0.08, −0.09 comes from the electrons with the atoms held, and +0.01 from the atoms' shifts. The harvesting figure e₃₁,f²/ε is up to 0.05 GPa, with the normal along the lattice's [1 −1 0], where the film's relative permittivity is 12.4.", "In size, the largest longitudinal d is 0.5 pC/N, along the lattice's [1 −1 0]. The largest voltage coefficient g of a plate with electrodes on its faces, which is d over the free crystal's permittivity, both along its normal, is 4.2 mV m/N, along the lattice's [1 −1 0]. The largest shear coefficient of any cut is 0.9 pC/N in size, with the field along a, and the shear in a plane that contains the field. The crystal isn't polar, so an equal pressure on all sides gives no polarisation.", "No total e here reaches 0.1 C/m², and two programs' values can differ by 0.02 C/m², so e and the figures that follow from it are rough.", "The remaining notes are on the crystal's structure and ground state.", "Another structure of this formula, one from the Materials Project in space group P2_1, lies 16 meV per atom below the crystal.", "At its size, the gap in r²SCAN is typically 20 to 40% too narrow, by our tests, and can be under half the real one."]}, "run_times": {"this_property": ["r²SCAN DFPT Γ-point phonons, permittivity and Born charges with their ground state (4 atoms, 320 k-points, 1,372-point k-mesh for the density and further k-points of its own for the field's response): 2.8 min on 4 vCPUs (Intel Xeon).", "r²SCAN single point with Berry-phase polarisation, 5 runs (4 atoms, 1,008 k-points): 6 to 17 s each on 4 vCPUs (Intel Xeon), summing to 62 s.", "Together these used 15 vCPU-minutes."]}}